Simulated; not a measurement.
{"series": "Core levels after adsorption of compounds of Mo on hydroxylated monoclinic ZrO₂(-111), with 4.5 bridging OH per nm²", "what_changes": "the ligands", "about": "These values are gathered from the members' own records, and the series may have further members that aren't given here. A pair of members is compared in the methods that have both. The methods disagree on it if two put it in opposite orders, each by more than any stated margin, and it's otherwise too close to tell if one is within that margin. Signs are counted likewise. A percentage is null where the mean size is within the margin. Agreement between methods doesn't show that they're right.", "quantities": [{"quantity": "Mo 3d5/2 binding energy from the clean face's vacuum level, in eV", "methods_and_checks": ["Plane-wave PAW DFT in VASP 6.6.1, as the difference of total energies with and without a core hole, corrected on a surface for the hole's periodic images. Each functional takes the same structure, which r²SCAN+rVV10 in our DFT code relaxed, mostly from a learned potential's proposal. Each element's binding energies are tied to one measured line, so the functionals' agreement on their size shows little, and it's their changes between members that test them. The runs have a frozen core, and on our test molecules r²SCAN's 2p shifts of Al, Si, P and S were on average 6 to 7% larger than all-electron PySCF's, by up to 0.6 eV, and some metals' were off by as large a share or more. A small shift whose initial- and final-state parts nearly cancel can be off by a larger one. A member with unlike atoms of an element gives the sort that its note names. Unless the quantity names an element, that atom can be of another element from one member to the next, as the one that binds comes first. Outside metals each face has its own zero, its vacuum level, so a change of binding energy between faces includes that of their potentials, and spectra wouldn't show it as it stands. Members can differ in their site and coverage, and their own records have the known errors."], "members": [{"member": "MoO2Cl2", "note": "3d5/2 of Mo in MoO2Cl2, bonded to 2 O and 2 Cl, and to 2 O of the surface; its own record has a doubt; its sort is unchecked against measurements. Its energy was slow to settle, probably as electrons drifted into a level that the hole pulls down, so every functional's value may include some or all of that transfer.", "r²SCAN": 237.41, "HSE06": 238.24, "PBEsol": 236.87}, {"member": "MoOCl4", "note": "3d5/2 of Mo in MoOCl4, bonded to O and 4 Cl, and to 2 O of the surface; its own record has a doubt; its sort is unchecked against measurements. Its energy was slow to settle, probably as electrons drifted into a level that the hole pulls down, so every functional's value may include some or all of that transfer.", "r²SCAN": 237.54, "HSE06": 238.31, "PBEsol": 237.01}, {"member": "Mo(CO)6", "note": "", "r²SCAN": 234.25, "HSE06": 234.28, "PBEsol": 234.13}], "agreement": {"margin": 0.1, "all methods": {"on_each_member's_sign": {"agree": 3, "disagree": 0}, "on_each_pair's_order": {"agree": 2, "disagree": 0, "too_close_to_tell": 1}}, "HSE06 against r²SCAN": {"on_each_member's_sign": {"agree": 3, "disagree": 0}, "on_each_pair's_order": {"agree": 2, "disagree": 0, "too_close_to_tell": 1}, "mean_difference": 0.543, "mean_absolute_difference_as_percent_of_the_mean_size": 0.2, "mean_absolute_difference_in_changes_between_members_as_percent_of_their_mean_size": 24.3}, "PBEsol against r²SCAN": {"on_each_member's_sign": {"agree": 3, "disagree": 0}, "on_each_pair's_order": {"agree": 3, "disagree": 0}, "mean_difference": -0.397, "mean_absolute_difference_as_percent_of_the_mean_size": 0.2, "mean_absolute_difference_in_changes_between_members_as_percent_of_their_mean_size": 12.8}}}, {"quantity": "shift of the named atom's line from the free molecule's, in eV", "methods_and_checks": ["Plane-wave PAW DFT in VASP 6.6.1, as the difference of total energies with and without a core hole, corrected on a surface for the hole's periodic images. Each functional takes the same structure, which r²SCAN+rVV10 in our DFT code relaxed, mostly from a learned potential's proposal. Each element's binding energies are tied to one measured line, so the functionals' agreement on their size shows little, and it's their changes between members that test them. The runs have a frozen core, and on our test molecules r²SCAN's 2p shifts of Al, Si, P and S were on average 6 to 7% larger than all-electron PySCF's, by up to 0.6 eV, and some metals' were off by as large a share or more. A small shift whose initial- and final-state parts nearly cancel can be off by a larger one. A member with unlike atoms of an element gives the sort that its note names. Unless the quantity names an element, that atom can be of another element from one member to the next, as the one that binds comes first. Outside metals each face has its own zero, its vacuum level, so a change of binding energy between faces includes that of their potentials, and spectra wouldn't show it as it stands. Members can differ in their site and coverage, and their own records have the known errors."], "members": [{"member": "MoO2Cl2", "note": "3d5/2 of Mo in MoO2Cl2, bonded to 2 O and 2 Cl, and to 2 O of the surface; counted from free MoO2Cl2's Mo bonded to 2 O and 2 Cl; its own record has a doubt; its sort is unchecked against measurements. Its energy was slow to settle, probably as electrons drifted into a level that the hole pulls down, so every functional's value may include some or all of that transfer.", "r²SCAN": -2.21, "HSE06": -2.03, "PBEsol": -2.27}, {"member": "MoOCl4", "note": "3d5/2 of Mo in MoOCl4, bonded to O and 4 Cl, and to 2 O of the surface; counted from free MoOCl4's Mo bonded to O and 4 Cl; its own record has a doubt; its sort is unchecked against measurements. Its energy was slow to settle, probably as electrons drifted into a level that the hole pulls down, so every functional's value may include some or all of that transfer.", "r²SCAN": -2.54, "HSE06": -2.48, "PBEsol": -2.52}, {"member": "Mo(CO)6", "note": "", "r²SCAN": -0.6, "HSE06": -0.57, "PBEsol": -0.67}], "agreement": {"margin": 0.1, "all methods": {"on_each_member's_sign": {"agree": 3, "disagree": 0}, "on_each_pair's_order": {"agree": 3, "disagree": 0}}, "HSE06 against r²SCAN": {"on_each_member's_sign": {"agree": 3, "disagree": 0}, "on_each_pair's_order": {"agree": 3, "disagree": 0}, "mean_difference": 0.09, "mean_absolute_difference_as_percent_of_the_mean_size": 5.0, "mean_absolute_difference_in_changes_between_members_as_percent_of_their_mean_size": 7.7}, "PBEsol against r²SCAN": {"on_each_member's_sign": {"agree": 3, "disagree": 0}, "on_each_pair's_order": {"agree": 3, "disagree": 0}, "mean_difference": -0.0367, "mean_absolute_difference_as_percent_of_the_mean_size": 2.8, "mean_absolute_difference_in_changes_between_members_as_percent_of_their_mean_size": 4.6}}}, {"quantity": "Cl 2p3/2 binding energy from the clean face's vacuum level, in eV", "methods_and_checks": ["Plane-wave PAW DFT in VASP 6.6.1, as the difference of total energies with and without a core hole, corrected on a surface for the hole's periodic images. Each functional takes the same structure, which r²SCAN+rVV10 in our DFT code relaxed, mostly from a learned potential's proposal. Each element's binding energies are tied to one measured line, so the functionals' agreement on their size shows little, and it's their changes between members that test them. The runs have a frozen core, and on our test molecules r²SCAN's 2p shifts of Al, Si, P and S were on average 6 to 7% larger than all-electron PySCF's, by up to 0.6 eV, and some metals' were off by as large a share or more. A small shift whose initial- and final-state parts nearly cancel can be off by a larger one. A member with unlike atoms of an element gives the sort that its note names. Unless the quantity names an element, that atom can be of another element from one member to the next, as the one that binds comes first. Outside metals each face has its own zero, its vacuum level, so a change of binding energy between faces includes that of their potentials, and spectra wouldn't show it as it stands. Members can differ in their site and coverage, and their own records have the known errors."], "members": [{"member": "MoO2Cl2", "note": "2p3/2 of Cl in MoO2Cl2, bonded to Mo, and to Zr of the surface; its sort is unchecked against measurements", "r²SCAN": 203.04, "HSE06": 203.08, "PBEsol": 203.1}, {"member": "MoOCl4", "note": "2p3/2 of Cl in MoOCl4, bonded to Mo, and to Zr of the surface; its sort is unchecked against measurements", "r²SCAN": 203.07, "HSE06": 203.13, "PBEsol": 203.13}], "agreement": {"margin": 0.1, "all methods": {"on_each_member's_sign": {"agree": 2, "disagree": 0}, "on_each_pair's_order": {"agree": 0, "disagree": 0, "too_close_to_tell": 1}}, "HSE06 against r²SCAN": {"on_each_member's_sign": {"agree": 2, "disagree": 0}, "on_each_pair's_order": {"agree": 0, "disagree": 0, "too_close_to_tell": 1}, "mean_difference": 0.05, "mean_absolute_difference_as_percent_of_the_mean_size": 0.0, "mean_absolute_difference_in_changes_between_members_as_percent_of_their_mean_size": null}, "PBEsol against r²SCAN": {"on_each_member's_sign": {"agree": 2, "disagree": 0}, "on_each_pair's_order": {"agree": 0, "disagree": 0, "too_close_to_tell": 1}, "mean_difference": 0.06, "mean_absolute_difference_as_percent_of_the_mean_size": 0.0, "mean_absolute_difference_in_changes_between_members_as_percent_of_their_mean_size": null}}}, {"quantity": "O 1s binding energy from the clean face's vacuum level, in eV", "methods_and_checks": ["Plane-wave PAW DFT in VASP 6.6.1, as the difference of total energies with and without a core hole, corrected on a surface for the hole's periodic images. Each functional takes the same structure, which r²SCAN+rVV10 in our DFT code relaxed, mostly from a learned potential's proposal. Each element's binding energies are tied to one measured line, so the functionals' agreement on their size shows little, and it's their changes between members that test them. The runs have a frozen core, and on our test molecules r²SCAN's 2p shifts of Al, Si, P and S were on average 6 to 7% larger than all-electron PySCF's, by up to 0.6 eV, and some metals' were off by as large a share or more. A small shift whose initial- and final-state parts nearly cancel can be off by a larger one. A member with unlike atoms of an element gives the sort that its note names. Unless the quantity names an element, that atom can be of another element from one member to the next, as the one that binds comes first. Outside metals each face has its own zero, its vacuum level, so a change of binding energy between faces includes that of their potentials, and spectra wouldn't show it as it stands. Members can differ in their site and coverage, and their own records have the known errors."], "members": [{"member": "MoO2Cl2", "note": "1s of O in MoO2Cl2, bonded to Mo, and to Zr of the surface; its sort is unchecked against measurements", "r²SCAN": 535.61, "HSE06": 535.67, "PBEsol": 535.68}, {"member": "MoOCl4", "note": "1s of O in MoOCl4, bonded to Mo; its sort is unchecked against measurements", "r²SCAN": 536.24, "HSE06": 536.39, "PBEsol": 536.24}, {"member": "Mo(CO)6", "note": "", "r²SCAN": 539.11, "HSE06": 539.11, "PBEsol": 539.05}], "agreement": {"margin": 0.1, "all methods": {"on_each_member's_sign": {"agree": 3, "disagree": 0}, "on_each_pair's_order": {"agree": 3, "disagree": 0}}, "HSE06 against r²SCAN": {"on_each_member's_sign": {"agree": 3, "disagree": 0}, "on_each_pair's_order": {"agree": 3, "disagree": 0}, "mean_difference": 0.07, "mean_absolute_difference_as_percent_of_the_mean_size": 0.0, "mean_absolute_difference_in_changes_between_members_as_percent_of_their_mean_size": 4.3}, "PBEsol against r²SCAN": {"on_each_member's_sign": {"agree": 3, "disagree": 0}, "on_each_pair's_order": {"agree": 3, "disagree": 0}, "mean_difference": 0.00333, "mean_absolute_difference_as_percent_of_the_mean_size": 0.0, "mean_absolute_difference_in_changes_between_members_as_percent_of_their_mean_size": 3.7}}}, {"quantity": "shift from the substrate's own line, of a surface atom that the species has changed, in eV", "methods_and_checks": ["Plane-wave PAW DFT in VASP 6.6.1, as the difference of total energies with and without a core hole, corrected on a surface for the hole's periodic images. Each functional takes the same structure, which r²SCAN+rVV10 in our DFT code relaxed, mostly from a learned potential's proposal. Each element's binding energies are tied to one measured line, so the functionals' agreement on their size shows little, and it's their changes between members that test them. The runs have a frozen core, and on our test molecules r²SCAN's 2p shifts of Al, Si, P and S were on average 6 to 7% larger than all-electron PySCF's, by up to 0.6 eV, and some metals' were off by as large a share or more. A small shift whose initial- and final-state parts nearly cancel can be off by a larger one. A member with unlike atoms of an element gives the sort that its note names. Unless the quantity names an element, that atom can be of another element from one member to the next, as the one that binds comes first. Outside metals each face has its own zero, its vacuum level, so a change of binding energy between faces includes that of their potentials, and spectra wouldn't show it as it stands. Members can differ in their site and coverage, and their own records have the known errors."], "members": [{"member": "MoO2Cl2", "note": "3d5/2 of surface Zr bonded to 6 O, and to O of the species; its sort is unchecked against measurements", "r²SCAN": 0.12, "HSE06": 0.14, "PBEsol": 0.11}, {"member": "MoOCl4", "note": "3d5/2 of surface Zr bonded to 6 O, and to Cl of the species; its sort is unchecked against measurements", "r²SCAN": 0.08, "HSE06": 0.1, "PBEsol": 0.07}, {"member": "Mo(CO)6", "note": "3d5/2 of surface Zr bonded to 6 O, and to O of the species; its sort is unchecked against measurements", "r²SCAN": -0.2, "HSE06": -0.21, "PBEsol": -0.18}], "agreement": {"margin": 0.1, "all methods": {"on_each_member's_sign": {"agree": 2, "disagree": 0, "too_close_to_tell": 1}, "on_each_pair's_order": {"agree": 2, "disagree": 0, "too_close_to_tell": 1}}, "HSE06 against r²SCAN": {"on_each_member's_sign": {"agree": 2, "disagree": 0, "too_close_to_tell": 1}, "on_each_pair's_order": {"agree": 2, "disagree": 0, "too_close_to_tell": 1}, "mean_difference": 0.01, "mean_absolute_difference_as_percent_of_the_mean_size": 12.5, "mean_absolute_difference_in_changes_between_members_as_percent_of_their_mean_size": 9.4}, "PBEsol against r²SCAN": {"on_each_member's_sign": {"agree": 2, "disagree": 0, "too_close_to_tell": 1}, "on_each_pair's_order": {"agree": 2, "disagree": 0, "too_close_to_tell": 1}, "mean_difference": 0.0, "mean_absolute_difference_as_percent_of_the_mean_size": 10.0, "mean_absolute_difference_in_changes_between_members_as_percent_of_their_mean_size": 9.4}}}]}